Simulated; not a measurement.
{"material": "amorphous Ta₆₁Ge₃₉ oxide", "nominal_atomic_percent": {"Ge": 11.8, "O": 69.74, "Ta": 18.46}, "how_its_cells_were_made": "The learned potential PET-MAD-S 1.6 cooled 6 melts of about 98 atoms (starting temperature 4000 to 4300 K) at 89 to 95 K/ps, with its pressure corrected to DFT's, to 45% of their starting temperature, and then to 300 K in a few ps. VASP, in r²SCAN+rVV10 without spin, then relaxed each glass's atoms and volume at 0 K. Springs kept the hot anions from pairing. So fast a quench leaves more disorder than a real glass has, and the composition may really crystallise or unmix.", "cell": "Number 5 of 6. One cell's values scatter about the glass's.", "atoms_in_the_cell": {"Ge": 12, "O": 69, "Ta": 18}, "structure": {"method": "A learned potential's quench, last relaxed in r²SCAN+rVV10 by our DFT code.", "cubic_cell_side_angstrom": 11.275, "positions_angstrom": {"Ge": [[0.6, 2.21, 2.54], [2.45, 6.24, 2.15], [7.57, 2.54, 2.43], [11.08, 4.61, 4.67], [2.2, 0.5, 5.98], [5.26, 6.11, 0.7], [6.16, 8.83, 10.8], [5.28, 0.89, 5.18], [10.31, 9.97, 8.0], [3.37, 0.94, 2.31], [2.62, 3.41, 5.76], [8.83, 3.81, 11.07]], "O": [[3.69, 6.77, 6.61], [10.72, 7.44, 10.48], [3.79, 1.94, 0.92], [2.68, 6.03, 8.9], [1.52, 5.2, 1.03], [4.62, 9.32, 0.24], [10.26, 4.83, 11.03], [10.72, 6.28, 4.61], [5.87, 5.29, 2.06], [5.79, 5.27, 4.8], [7.44, 9.85, 0.03], [5.41, 3.66, 8.38], [8.25, 3.77, 1.42], [5.45, 6.07, 8.55], [7.99, 3.24, 7.48], [7.47, 5.7, 6.64], [10.49, 10.19, 6.32], [5.87, 2.72, 2.83], [2.58, 11.04, 1.22], [4.47, 0.4, 3.56], [7.46, 4.16, 10.09], [1.41, 10.75, 4.79], [6.46, 7.17, 0.04], [8.52, 8.13, 5.16], [1.99, 9.28, 10.66], [9.84, 10.86, 0.8], [5.71, 7.75, 4.0], [1.47, 7.69, 1.29], [10.31, 6.48, 2.08], [10.04, 3.79, 5.77], [0.18, 6.18, 7.83], [9.48, 1.06, 5.7], [3.27, 9.26, 2.89], [2.83, 3.03, 9.83], [5.92, 10.52, 5.21], [8.85, 10.6, 3.69], [4.52, 4.98, 10.87], [10.91, 1.0, 3.3], [8.14, 6.19, 3.69], [0.66, 1.9, 0.79], [3.52, 9.24, 5.29], [1.38, 7.77, 6.16], [8.79, 8.58, 2.23], [3.9, 0.88, 6.25], [1.47, 4.81, 5.47], [6.16, 8.05, 6.5], [3.43, 0.23, 9.76], [5.92, 8.78, 9.11], [3.41, 8.98, 8.18], [3.32, 4.89, 2.89], [6.61, 1.91, 5.54], [2.92, 4.21, 7.3], [9.45, 2.23, 10.63], [7.75, 0.95, 1.82], [9.22, 8.59, 8.14], [2.08, 7.03, 3.69], [0.48, 9.17, 8.58], [11.11, 9.01, 3.96], [0.13, 3.8, 3.13], [0.98, 0.42, 10.12], [2.22, 1.92, 3.17], [4.03, 3.17, 4.82], [6.27, 9.91, 2.5], [1.48, 2.11, 5.82], [9.83, 11.2, 9.15], [8.41, 2.99, 3.88], [8.67, 5.93, 8.85], [1.66, 0.02, 7.54], [3.83, 7.06, 1.25]], "Ta": [[2.54, 1.45, 10.81], [7.06, 6.8, 5.15], [2.93, 9.03, 0.96], [2.0, 6.11, 7.08], [8.5, 2.57, 5.71], [4.95, 7.76, 7.79], [5.01, 4.31, 3.47], [11.24, 6.22, 0.6], [10.08, 7.06, 8.77], [1.83, 8.66, 4.6], [5.0, 9.44, 3.94], [10.46, 0.68, 10.79], [10.42, 10.91, 4.55], [2.18, 10.11, 8.95], [3.92, 4.5, 9.15], [9.53, 7.54, 3.67], [8.01, 10.28, 1.85], [7.11, 4.69, 8.27]]}}, "density": {"method": "The volume that VASP's r²SCAN+rVV10 gave after the learned potential's quench.", "known_error": "It was 4% from the measured density (root mean square) in 45 oxide glasses and dense films.", "g_per_cm3": 6.06}, "thermal_conductivity": {"method": "Calculated by the harmonic theory of Allen and Feldman, in r²SCAN+rVV10 without spin, by our plane-wave PAW DFT code. That relaxed the cell's atoms again at its volume, to 0.003 eV/Å, and found its force constants by perturbation theory, at 500 eV and Γ. They were interpolated to 4×4×4 wavevectors, with the long-ranged forces of the Born charges. A mode's diffusivity sums its couplings to the others by the heat flux, and we gave that sum's delta function a Gaussian's standard deviation of 1.1 meV, which is four spacings of the lower half of the modes. The modes have Bose–Einstein statistics, and the structure is frozen at every temperature. Anharmonicity, the long free paths of sound waves, any electrons' heat and a film's interfaces are left out.", "known_error": "It usually reads low, and it failed its check on films. For about 55 bulk oxide glasses at room temperature, it gave a median 0.8 of the measured value, and 0.65 to 1.1 for eight in ten. About a quarter of those were measured as diffusivities, which we multiplied by our own heat capacities. For 19 oxide and nitride films the median was 0.8 too, but that range was 0.5 to 1.6, and it predicted the changes between one laboratory's films no better than assuming none. In–Zn and In–Ga–Zn oxides read 0.45 to 0.75, and no oxide of Hf or Zr could be checked. Other temperatures are nearly unchecked, and the cold values can be much lower still, as Si₃N₄'s was at 100 K.", "at_300_k_w_per_m_k": 0.578, "along_x_y_and_z_at_300_k_w_per_m_k": [0.534, 0.583, 0.616], "by_temperature_w_per_m_k": {"100 K": 0.328, "150 K": 0.427, "200 K": 0.493, "250 K": 0.541, "300 K": 0.578, "400 K": 0.626, "500 K": 0.656, "600 K": 0.674}}, "dielectric_response": {"method": "Perturbation theory in r²SCAN+rVV10 by our DFT code, on a shifted 2×2×2 mesh, with the ions' part from the harmonic modes at Γ. One soft mode can dominate that part in a cell.", "known_error": "These weren't themselves checked against measurements. In 356 oxide cells both constants were a median 2% above those of a method in VASP, whose static constant erred by about 25% against measured oxides. That one was 1.6 to 1.8 times too high for five of nine films with much La or Zr, and only 0.4 to 0.6 of the four highest measured constants, those of Nb₂O₅, SrTa₂O₆, LaLuO₃ and a bismuth borate.", "electronic_dielectric_constant": 3.63, "static_dielectric_constant": 12.7, "mean_born_charges_e": {"Ge": 3.78, "O": -2.19, "Ta": 5.88}}, "run_times": ["r²SCAN+rVV10 relaxation, perturbation theory with a field and Allen–Feldman sums in our DFT code (99 atoms): 447 s on 16 vCPUs (AMD EPYC)."]}